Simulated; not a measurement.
{"formula": "C8H8Br2O2", "space_group": "P2_1/c", "property": "Bader charges", "method": {"name": "r²SCAN+rVV10, with Bader's analysis of the density", "program": "our DFT code", "known_error": "In our tests on over 100 crystals, our DFT code's and VASP's mean charges of an element differed by 0.01 e in the median, and by about 0.3 e at most, in perchlorates, where our DFT code's match a calculation with all the electrons."}, "notes": ["Sites are numbered by element in the order of the structure's list, and are given only where an element's atoms differ by 0.05 e or more.", "A Bader charge is not an oxidation state: in a salt it's usually smaller, and in an alloy it also counts how the atoms share the space.", "Our own script averages the atoms' charges, and gives any maximum of the density on a bond between two like atoms of a non-metal or metalloid to those atoms.", "The remaining notes are on the crystal's structure and ground state.", "In a crystal of molecules, the gap in r²SCAN+rVV10 was typically 35 to 45% narrower than by G₀W₀ in our tests."], "values": {"mean_charges_e": {"C": 0.24, "H": 0.07, "O": -1.16, "Br": -0.06}, "charges_of_unlike_sites_e": {"C1": 0.59, "C2": 0.44, "C3": 0.02, "C4": -0.09, "H1": 0.04, "H2": 0.04, "H3": 0.11, "H4": 0.07}, "mean_basin_volumes_Å3": {"C": 9.8, "H": 6.3, "O": 13.9, "Br": 34.3}}, "structure": {"cell": {"a": 6.366, "b": 8.321, "c": 10.662, "beta": 126.31}, "sites": [["C", "4e", 0.0949, 0.026, 0.1564], ["C", "4e", 0.1068, 0.5368, 0.8772], ["C", "4e", 0.1152, 0.0777, 0.9386], ["C", "4e", 0.2063, 0.1017, 0.0917], ["H", "4e", 0.0989, 0.0121, 0.6769], ["H", "4e", 0.135, 0.6649, 0.8687], ["H", "4e", 0.2077, 0.1402, 0.8942], ["H", "4e", 0.2255, 0.5011, 0.9988], ["O", "4e", 0.1987, 0.0572, 0.3069], ["Br", "4e", 0.4959, 0.2391, 0.2198]], "relaxed_in": "r²SCAN+rVV10", "starting_structure": "a measured one from the Crystallography Open Database"}, "ground_state": {"method": "r²SCAN+rVV10", "program": "our DFT code", "energy_above_hull_meV_per_atom": 279, "magnetic_order": "none"}, "notes_on_the_results": {"notes": ["The remaining notes are on the crystal's structure and ground state.", "Its volume ends 6% smaller than in the measured structure from which it began. The calculation leaves out thermal and zero-point expansion."]}, "run_times": {"this_property": ["Our DFT code, r²SCAN+rVV10 single point with Bader charges (40 atoms, 96 k-points): 26 s on 16 vCPUs (AMD EPYC)."]}}